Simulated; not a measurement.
{"formula": "Cu6Zn3As4S12", "space_group": "R3", "property": "surface energy and band edges", "of": {"face": "(1 0 -1 1)", "terminations": ["Zn (out of ZnS), with S (out of AsS) at 0.69 Å and Cu at 1.52 Å beneath it as cut", "Zn, with As (out of AsS) at 0.41 Å, S (out of ZnS) at 1.11 Å and AsS at 1.52 Å beneath it as cut"]}, "method": {"name": "r²SCAN on a slab, with HSE06 for the band edges that are marked so", "program": "dft", "known_error": "In our tests on ten faces, ionisation energies were on average 0.4 eV off in HSE06 and 0.8 in r²SCAN, and up to 1.1 and 1.7 too low (MgO), and seven faces' affinities 0.3 and 0.4 eV off on average, and up to 0.9 and 1.2; the surface energy is untested."}, "notes": ["The band edges given are the crystal's own.", "Broken As–S bonds may be left dangling, and a face that rebonds can have a far lower energy and other band edges.", "The surface stress is rough: in our test on one face of a metal, it went from 0.8 to 1.9 N/m with the mesh and the thickness.", "The cut isn't flat, but goes round some atoms.", "The cut breaks 6.0 Zn–S (2.35 to 2.37 Å), 3.0 Cu–S (2.28 to 2.29 Å) and 1.5 As–S (2.25 Å) bonds per nm², for the two new faces together.", "The slab's two sides differ, so its energy and stress are their means, and any pair of numbers is in the order of the terminations.", "The slab is bare and stoichiometric. A learned potential (PET-OMat) chose its cut and starting positions, from which r²SCAN relaxed it, with its middle held. A reconstruction may have been missed.", "The remaining notes are on the crystal's structure and ground state.", "r²SCAN puts Cu's and Ag's filled d levels too high, so such a compound's gap is typically 0.6 to 1.1 eV too narrow, and can close."], "caution": "Some of these results are doubtful; see the notes after them.", "structure": {"cell": {"a": 13.43, "c": 9.141}, "sites": [["Cu", "9b", 0.037, 0.592, 0], ["Cu", "9b", 0.0526, 0.1674, 0.6776], ["Zn", "9b", 0.1067, 0.3584, 0.9963], ["As", "3a", 0, 0, 0.3121], ["As", "9b", 0.1629, 0.1168, 0.9969], ["S", "9b", 0.0311, 0.5977, 0.7501], ["S", "9b", 0.0453, 0.1694, 0.4274], ["S", "9b", 0.1052, 0.3551, 0.7393], ["S", "9b", 0.1921, 0.1317, 0.7541]], "relaxed_in": "r²SCAN", "starting_structure": "a calculated one from the Materials Cloud three-dimensional crystals database, as copied in the data set Massive Atomic Diversity", "slab": {"atoms": 75, "thickness_A": 21.6, "surface_cell": {"a": 8.33, "b": 8.33, "gamma": 107.4}}}, "values": {"mean_surface_energy_J_per_m2": 0.64, "ionisation_energy_eV": [5.0, 4.75], "electron_affinity_eV": [4.07, 3.82], "ionisation_energy_hse06_eV": [5.49, 5.02], "electron_affinity_hse06_eV": [3.85, 3.39], "work_function_eV": [4.94, 4.69], "mean_tensile_surface_stress_averaged_over_directions_N_per_m": 0.2, "outer_atoms_move_out_from_slab_middle_A": [{"Zn": -1.35}, {"Zn": -1.41}]}, "ground_state": {"method": "r²SCAN", "program": "dft", "energy_above_hull_meV_per_atom": 32, "magnetic_order": "none"}, "notes_on_the_results": {"notes": ["Relaxing forms new Cu–Zn bonds of 2.54 Å.", "It moves Zn atoms by up to 1.5 Å, so the values are of a face that has rearranged, and may no longer end as it was cut.", "The slab has no gap, because its faces have states of their own or charge passes between them. Moments or a larger reconstruction could open a gap and lower the energy.", "HSE06 was run on a mesh that is coarse for a slab with no gap, so its band edges are less sure.", "Another cut of this face gives 0.61 J/m², as the mean of its two sides."]}, "run_times": {"this_property": ["The learned potential PET-OMat, first guess at the structure, which DFT may not use (25 atoms): 10 s on 4 vCPUs (Intel Xeon).", "The learned potential PET-OMat, screening and relaxations of candidate slabs, 5 runs: from 66 s (at most 128 atoms, 1 face) to 7.5 min (at most 128 atoms, 13 faces) on 16 vCPUs (AMD EPYC), summing to 16 min.", "r²SCAN single point, 33 runs: from 18 s (50 atoms, 4 k-points, cell with vacuum) to 9.8 min (125 atoms, 35 k-points, cell with vacuum) on 16 vCPUs (AMD EPYC), summing to 1.8 h.", "r²SCAN single point, 4 runs (25 atoms): from 52 s (36 k-points) to 64 s (45 k-points) on 4 vCPUs (AMD EPYC), summing to 3.8 min.", "r²SCAN relaxation in a fixed cell, 13 runs (cell with vacuum): from 31 s (50 atoms, 4 k-points, 6 steps) to 11 min (125 atoms, 15 k-points, 6 steps) on 16 vCPUs (AMD EPYC), summing to 39 min.", "r²SCAN single point with band energies, 4 runs (cell with vacuum): from 2.2 min (75 atoms, 9 k-points, bands at 17 k-points) to 15 min (125 atoms, 35 k-points, bands at 17 k-points) on 16 vCPUs (AMD EPYC), summing to 25 min.", "r²SCAN single point with band energies, 2 runs (25 atoms, bands at 1 k-point): 23 s (3×3×3 k-mesh) and 29 s (28 k-points) on 4 vCPUs (AMD EPYC).", "HSE06 single point with band energies (25 atoms, 28 k-points, bands at 2 k-points): 2.0 min on 16 vCPUs (AMD EPYC).", "HSE06 single point, 5 runs (cell with vacuum): from 1.9 min (50 atoms, 4 k-points) to 8.7 min (75 atoms, 6 k-points) on 16 vCPUs (AMD EPYC), summing to 22 min.", "Together these used 57 vCPU-hours.", "These runs were for 8 cuts of its faces together."]}}